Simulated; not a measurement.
{"material": "amorphous Ga₀.₈Mg₀.₂O₁.₄ on GaN", "family": "amorphous insulators on GaN and silicon carbide", "design": {"channel": "GaN", "host": "Ga", "guest": "Mg", "share": 0.2, "nitrogen": 0}, "what": "one periodic stack of amorphous Ga₀.₈Mg₀.₂O₁.₄ and GaN(0001), with two interfaces", "formula": "Ga164Mg11H18N120O86", "method": "Quenched from the melt with the learned potential PET-MAD, and partly relaxed in r²SCAN with the channel's inner planes held. The barriers use this stack's line-up, HSE06 edges for the channel, and dielectric-dependent PBE0 edges for the vibrating glass. The channel is two mirrored halves, whose backs are capped with hydrogen and face each other across a gap.", "check_against_measurements": {"summary": "Barriers for holes were compared with 18 photoemission values from three groups, mostly of simple oxides on GaN. A change of insulator within one group's values was 0.63 eV off, against 1.03 eV for predicting no change, but among the metal oxides alone it was hardly better than predicting no change. Barriers for electrons failed the same check (1.6 eV off, no better than no change), and oxynitrides, the interface's own dipole and the other properties are unchecked.", "properties": {"barrier for holes": {"bar": "missed, with an error in a change of 0.63 eV, where 0.5 was allowed and predicting no change gives 1.03", "least_change_taken_as_resolved": "0.65 eV"}}, "failed": {"barrier for electrons": "an error in a change of 1.63 eV, against a bar of 0.50 and 1.60 for predicting no change"}}, "known_limit": "Against 12 measured cases on GaN and SiC, ten of this method's conduction edges were within about 0.8 eV, as often high as low. MgO's was about 3 eV too low, and that of an oxide of Al and Ti 1.5 eV too high. So a change in the barrier for electrons between insulators was no better than predicting none.", "caveats": ["By our own rule, a cell is partly crystallised if its cations' strongest Bragg peak is over half a perfect crystal's. Glassy ones have 0.15 to 0.4 of it, and some lie between.", "The hybrid's gaps of these glasses can miss those of real films by about 2 eV either way. Silica's is 9.9 eV against a measured 8.9 (Afanas'ev and Stesmans, 2000), and MgO's barriers on GaN are 2.3 eV for holes and 0.1 for electrons, against a measured 1.2 and 2.8 (Supardan and colleagues, 2019)."], "against_photoemission": "This very pair wasn't compared. In the check's Ga₂O₃ on GaN, the insulator's conduction edge over the channel's valence edge is 0.38 eV below one group's measured value, and the barrier for holes is within 0.1 eV of one group's measured value. This design may miss by another amount.", "quench_ps": 14.1, "partly_crystallised": false, "strongest_bragg_peak_of_the_cations": 0.168, "barriers_ev": {"electrons": 0.729, "holes": 1.018}, "r2scan_gap_at_one_k_point_ev": 2.217, "largest_force_left_ev_angstrom": 0.107, "structure_from_learned_potential": {"lattice_angstrom": [[9.567, 5.524, 0.0], [-9.567, 5.524, 0.0], [0.0, 0.0, 47.692]], "sites_fractional": [["Ga", 0.9978, 0.499, 0.5896], ["Ga", 0.1653, 0.8312, 0.5888], ["Ga", 0.0023, 0.0039, 0.5862], ["Ga", 0.1654, 0.3359, 0.5842], ["Ga", 0.3327, 0.6662, 0.5873], ["Ga", 0.3332, 0.1642, 0.5883], ["Ga", 0.5017, 0.4994, 0.5881], ["Ga", 0.6653, 0.8336, 0.5872], ["Ga", 0.503, 0.0007, 0.5892], ["Ga", 0.6627, 0.3306, 0.5901], ["Ga", 0.8293, 0.6685, 0.5878], ["Ga", 0.8369, 0.1691, 0.5886], ["N", 0.1653, 0.6664, 0.5749], ["N", 0.3345, 0.9983, 0.5759], ["N", 0.1705, 0.1691, 0.5738], ["N", 0.3375, 0.5023, 0.5743], ["N", 0.4978, 0.8347, 0.5746], ["N", 0.4986, 0.331, 0.5752], ["N", 0.6643, 0.6661, 0.5739], ["N", 0.8334, 0.0003, 0.5747], ["N", 0.6664, 0.1672, 0.5755], ["N", 0.8292, 0.4992, 0.5768], ["N", 0.9997, 0.8329, 0.5747], ["N", 0.9978, 0.3351, 0.5734], ["Ga", 0.1661, 0.6664, 0.5341], ["Ga", 0.3337, 0.9995, 0.5344], ["Ga", 0.1677, 0.1668, 0.5332], ["Ga", 0.3349, 0.501, 0.5334], ["Ga", 0.4996, 0.8339, 0.5338], ["Ga", 0.5002, 0.333, 0.5341], ["Ga", 0.6664, 0.6665, 0.5335], ["Ga", 0.8332, 0.0003, 0.5338], ["Ga", 0.6665, 0.1668, 0.5344], ["Ga", 0.8327, 0.4994, 0.5348], ["Ga", 0.0001, 0.8329, 0.5338], ["Ga", 0.9987, 0.3336, 0.5333], ["N", 0.0, 0.5, 0.5204], ["N", 0.1667, 0.8333, 0.5204], ["N", 0.0, 0.0, 0.5204], ["N", 0.1667, 0.3333, 0.5204], ["N", 0.3333, 0.6667, 0.5204], ["N", 0.3333, 0.1667, 0.5204], ["N", 0.5, 0.5, 0.5204], ["N", 0.6667, 0.8333, 0.5204], ["N", 0.5, 0.0, 0.5204], ["N", 0.6667, 0.3333, 0.5204], ["N", 0.8333, 0.6667, 0.5204], ["N", 0.8333, 0.1667, 0.5204], ["Ga", 0.0, 0.5, 0.4794], ["Ga", 0.1667, 0.8333, 0.4794], ["Ga", 0.0, 0.0, 0.4794], ["Ga", 0.1667, 0.3333, 0.4794], ["Ga", 0.3333, 0.6667, 0.4794], ["Ga", 0.3333, 0.1667, 0.4794], ["Ga", 0.5, 0.5, 0.4794], ["Ga", 0.6667, 0.8333, 0.4794], ["Ga", 0.5, 0.0, 0.4794], ["Ga", 0.6667, 0.3333, 0.4794], ["Ga", 0.8333, 0.6667, 0.4794], ["Ga", 0.8333, 0.1667, 0.4794], ["N", 0.1667, 0.6667, 0.466], ["N", 0.3333, 1.0, 0.466], ["N", 0.1667, 0.1667, 0.466], ["N", 0.3333, 0.5, 0.466], ["N", 0.5, 0.8333, 0.466], ["N", 0.5, 0.3333, 0.466], ["N", 0.6667, 0.6667, 0.466], ["N", 0.8333, 1.0, 0.466], ["N", 0.6667, 0.1667, 0.466], ["N", 0.8333, 0.5, 0.466], ["N", 0.0, 0.8333, 0.466], ["N", 1.0, 0.3333, 0.466], ["Ga", 0.1667, 0.6667, 0.4249], ["Ga", 0.3333, 1.0, 0.4249], ["Ga", 0.1667, 0.1667, 0.4249], ["Ga", 0.3333, 0.5, 0.4249], ["Ga", 0.5, 0.8333, 0.4249], ["Ga", 0.5, 0.3333, 0.4249], ["Ga", 0.6667, 0.6667, 0.4249], ["Ga", 0.8333, 1.0, 0.4249], ["Ga", 0.6667, 0.1667, 0.4249], ["Ga", 0.8333, 0.5, 0.4249], ["Ga", 0.0, 0.8333, 0.4249], ["Ga", 1.0, 0.3333, 0.4249], ["N", 0.0, 0.5, 0.4115], ["N", 0.1667, 0.8333, 0.4115], ["N", 0.0, 0.0, 0.4115], ["N", 0.1667, 0.3333, 0.4115], ["N", 0.3333, 0.6667, 0.4115], ["N", 0.3333, 0.1667, 0.4115], ["N", 0.5, 0.5, 0.4115], ["N", 0.6667, 0.8333, 0.4115], ["N", 0.5, 0.0, 0.4115], ["N", 0.6667, 0.3333, 0.4115], ["N", 0.8333, 0.6667, 0.4115], ["N", 0.8333, 0.1667, 0.4115], ["Ga", 0.0, 0.5, 0.3705], ["Ga", 0.1667, 0.8333, 0.3705], ["Ga", 0.0, 0.0, 0.3705], ["Ga", 0.1667, 0.3333, 0.3705], ["Ga", 0.3333, 0.6667, 0.3705], ["Ga", 0.3333, 0.1667, 0.3705], ["Ga", 0.5, 0.5, 0.3705], ["Ga", 0.6667, 0.8333, 0.3705], ["Ga", 0.5, 0.0, 0.3705], ["Ga", 0.6667, 0.3333, 0.3705], ["Ga", 0.8333, 0.6667, 0.3705], ["Ga", 0.8333, 0.1667, 0.3705], ["N", 0.1667, 0.6667, 0.3571], ["N", 0.3333, 1.0, 0.3571], ["N", 0.1667, 0.1667, 0.3571], ["N", 0.3333, 0.5, 0.3571], ["N", 0.5, 0.8333, 0.3571], ["N", 0.5, 0.3333, 0.3571], ["N", 0.6667, 0.6667, 0.3571], ["N", 0.8333, 1.0, 0.3571], ["N", 0.6667, 0.1667, 0.3571], ["N", 0.8333, 0.5, 0.3571], ["N", 0.0, 0.8333, 0.3571], ["N", 1.0, 0.3333, 0.3571], ["H", 0.3333, 1.0, 0.3357], ["H", 0.1667, 0.1667, 0.3357], ["H", 0.3333, 0.5, 0.3357], ["H", 0.5, 0.8333, 0.3357], ["H", 0.6667, 0.6667, 0.3357], ["H", 0.6667, 0.1667, 0.3357], ["H", 0.8333, 0.5, 0.3357], ["H", 0.0, 0.8333, 0.3357], ["H", 1.0, 0.3333, 0.3357], ["Ga", 0.9978, 0.497, 0.0001], ["Ga", 0.1688, 0.8324, 0.0005], ["Ga", 0.0045, 0.0005, 0.0009], ["Ga", 0.1698, 0.3365, 0.0001], ["Ga", 0.3398, 0.6686, 0.0007], ["Ga", 0.3378, 0.1673, 0.9989], ["Ga", 0.5031, 0.4979, 0.9999], ["Ga", 0.67, 0.8308, 0.0016], ["Ga", 0.5051, 0.9968, 0.9998], ["Ga", 0.6712, 0.3265, 0.0007], ["Ga", 0.8309, 0.6567, 0.9996], ["Ga", 0.8351, 0.1631, 0.0012], ["N", 0.169, 0.6652, 0.0129], ["N", 0.3369, 0.9996, 0.0124], ["N", 0.1727, 0.1693, 0.0136], ["N", 0.3374, 0.5009, 0.0133], ["N", 0.5033, 0.8319, 0.0144], ["N", 0.5039, 0.3309, 0.0126], ["N", 0.6685, 0.6628, 0.014], ["N", 0.8372, 0.997, 0.0141], ["N", 0.6682, 0.1605, 0.0146], ["N", 0.8334, 0.4953, 0.0145], ["N", 0.9991, 0.8286, 0.0124], ["N", 0.0006, 0.3328, 0.0137], ["Ga", 0.1669, 0.6662, 0.0542], ["Ga", 0.3343, 0.0005, 0.054], ["Ga", 0.168, 0.1675, 0.0543], ["Ga", 0.334, 0.5002, 0.0543], ["Ga", 0.5004, 0.8334, 0.0548], ["Ga", 0.5005, 0.333, 0.054], ["Ga", 0.6669, 0.6659, 0.0545], ["Ga", 0.8338, 0.9997, 0.0548], ["Ga", 0.6668, 0.1658, 0.0549], ["Ga", 0.8334, 0.4995, 0.0548], ["Ga", 0.9994, 0.8323, 0.0541], ["Ga", 0.0001, 0.3335, 0.0544], ["N", 0.0, 0.5, 0.0679], ["N", 0.1667, 0.8333, 0.0679], ["N", 0.0, 0.0, 0.0679], ["N", 0.1667, 0.3333, 0.0679], ["N", 0.3333, 0.6667, 0.0679], ["N", 0.3333, 0.1667, 0.0679], ["N", 0.5, 0.5, 0.0679], ["N", 0.6667, 0.8333, 0.0679], ["N", 0.5, 0.0, 0.0679], ["N", 0.6667, 0.3333, 0.0679], ["N", 0.8333, 0.6667, 0.0679], ["N", 0.8333, 0.1667, 0.0679], ["Ga", 0.0, 0.5, 0.1089], ["Ga", 0.1667, 0.8333, 0.1089], ["Ga", 0.0, 0.0, 0.1089], ["Ga", 0.1667, 0.3333, 0.1089], ["Ga", 0.3333, 0.6667, 0.1089], ["Ga", 0.3333, 0.1667, 0.1089], ["Ga", 0.5, 0.5, 0.1089], ["Ga", 0.6667, 0.8333, 0.1089], ["Ga", 0.5, 0.0, 0.1089], ["Ga", 0.6667, 0.3333, 0.1089], ["Ga", 0.8333, 0.6667, 0.1089], ["Ga", 0.8333, 0.1667, 0.1089], ["N", 0.1667, 0.6667, 0.1223], ["N", 0.3333, 1.0, 0.1223], ["N", 0.1667, 0.1667, 0.1223], ["N", 0.3333, 0.5, 0.1223], ["N", 0.5, 0.8333, 0.1223], ["N", 0.5, 0.3333, 0.1223], ["N", 0.6667, 0.6667, 0.1223], ["N", 0.8333, 1.0, 0.1223], ["N", 0.6667, 0.1667, 0.1223], ["N", 0.8333, 0.5, 0.1223], ["N", 0.0, 0.8333, 0.1223], ["N", 1.0, 0.3333, 0.1223], ["Ga", 0.1667, 0.6667, 0.1634], ["Ga", 0.3333, 1.0, 0.1634], ["Ga", 0.1667, 0.1667, 0.1634], ["Ga", 0.3333, 0.5, 0.1634], ["Ga", 0.5, 0.8333, 0.1634], ["Ga", 0.5, 0.3333, 0.1634], ["Ga", 0.6667, 0.6667, 0.1634], ["Ga", 0.8333, 1.0, 0.1634], ["Ga", 0.6667, 0.1667, 0.1634], ["Ga", 0.8333, 0.5, 0.1634], ["Ga", 0.0, 0.8333, 0.1634], ["Ga", 1.0, 0.3333, 0.1634], ["N", 0.0, 0.5, 0.1768], ["N", 0.1667, 0.8333, 0.1768], ["N", 0.0, 0.0, 0.1768], ["N", 0.1667, 0.3333, 0.1768], ["N", 0.3333, 0.6667, 0.1768], ["N", 0.3333, 0.1667, 0.1768], ["N", 0.5, 0.5, 0.1768], ["N", 0.6667, 0.8333, 0.1768], ["N", 0.5, 0.0, 0.1768], ["N", 0.6667, 0.3333, 0.1768], ["N", 0.8333, 0.6667, 0.1768], ["N", 0.8333, 0.1667, 0.1768], ["Ga", 0.0, 0.5, 0.2178], ["Ga", 0.1667, 0.8333, 0.2178], ["Ga", 0.0, 0.0, 0.2178], ["Ga", 0.1667, 0.3333, 0.2178], ["Ga", 0.3333, 0.6667, 0.2178], ["Ga", 0.3333, 0.1667, 0.2178], ["Ga", 0.5, 0.5, 0.2178], ["Ga", 0.6667, 0.8333, 0.2178], ["Ga", 0.5, 0.0, 0.2178], ["Ga", 0.6667, 0.3333, 0.2178], ["Ga", 0.8333, 0.6667, 0.2178], ["Ga", 0.8333, 0.1667, 0.2178], ["N", 0.1667, 0.6667, 0.2313], ["N", 0.3333, 1.0, 0.2313], ["N", 0.1667, 0.1667, 0.2313], ["N", 0.3333, 0.5, 0.2313], ["N", 0.5, 0.8333, 0.2313], ["N", 0.5, 0.3333, 0.2313], ["N", 0.6667, 0.6667, 0.2313], ["N", 0.8333, 1.0, 0.2313], ["N", 0.6667, 0.1667, 0.2313], ["N", 0.8333, 0.5, 0.2313], ["N", 0.0, 0.8333, 0.2313], ["N", 1.0, 0.3333, 0.2313], ["H", 0.3333, 1.0, 0.2526], ["H", 0.1667, 0.1667, 0.2526], ["H", 0.3333, 0.5, 0.2526], ["H", 0.5, 0.8333, 0.2526], ["H", 0.6667, 0.6667, 0.2526], ["H", 0.6667, 0.1667, 0.2526], ["H", 0.8333, 0.5, 0.2526], ["H", 0.0, 0.8333, 0.2526], ["H", 1.0, 0.3333, 0.2526], ["O", 0.8838, 0.3272, 0.8094], ["Ga", 0.0699, 0.7476, 0.7519], ["O", 0.181, 0.587, 0.9169], ["O", 0.3416, 0.1626, 0.9588], ["Ga", 0.6364, 0.7093, 0.888], ["O", 0.0369, 0.0287, 0.9626], ["Ga", 0.0161, 0.179, 0.9477], ["O", 0.4314, 0.7389, 0.7249], ["O", 0.1568, 0.5475, 0.8243], ["Ga", 0.2814, 0.4048, 0.6919], ["O", 0.8724, 0.5392, 0.9058], ["Ga", 0.3746, 0.8557, 0.7102], ["O", 0.5424, 0.7132, 0.6693], ["O", 0.703, 0.257, 0.7445], ["O", 0.9924, 0.0211, 0.7251], ["O", 0.1025, 0.1873, 0.7724], ["Ga", 0.5548, 0.7117, 0.7069], ["O", 0.7312, 0.7534, 0.7172], ["O", 0.9928, 0.5323, 0.9619], ["Ga", 0.2709, 0.2183, 0.8338], ["O", 0.905, 0.8453, 0.8587], ["Ga", 0.794, 0.6815, 0.838], ["Mg", 0.6878, 0.8427, 0.8004], ["O", 0.4172, 0.2232, 0.7452], ["O", 0.6647, 0.5777, 0.8667], ["Ga", 0.0079, 0.005, 0.7874], ["Ga", 0.1604, 0.4961, 0.6399], ["Ga", 0.4741, 0.8048, 0.6463], ["O", 0.6675, 0.5012, 0.7419], ["Ga", 0.6982, 0.4486, 0.8851], ["O", 0.4118, 0.1833, 0.8146], ["O", 0.0117, 0.503, 0.6274], ["Ga", 0.0494, 0.4735, 0.7924], ["Ga", 0.3351, 0.5287, 0.8007], ["O", 0.8848, 0.0151, 0.8157], ["Ga", 0.5273, 0.8271, 0.9409], ["O", 0.0074, 0.1712, 0.9103], ["Ga", 0.6859, 0.1703, 0.6429], ["O", 0.0109, 0.3988, 0.8742], ["O", 0.939, 0.6533, 0.7238], ["O", 0.1027, 0.902, 0.7725], ["Ga", 0.549, 0.2068, 0.7683], ["O", 0.3529, 0.2004, 0.8673], ["O", 0.2943, 0.3972, 0.8281], ["O", 0.7841, 0.2642, 0.9145], ["O", 0.2376, 0.782, 0.738], ["Ga", 0.7797, 0.4088, 0.8212], ["O", 0.0367, 0.0223, 0.6246], ["O", 0.9748, 0.8558, 0.6767], ["Ga", 0.9404, 0.0231, 0.8516], ["Ga", 0.9015, 0.2335, 0.8926], ["Ga", 0.4857, 0.326, 0.6474], ["O", 0.1359, 0.4324, 0.6771], ["Mg", 0.824, 0.4654, 0.7471], ["Mg", 0.9761, 0.8012, 0.8938], ["O", 0.6284, 0.8053, 0.6246], ["Mg", 0.3041, 0.3062, 0.7577], ["Ga", 0.0842, 0.034, 0.6931], ["Ga", 0.0428, 0.2051, 0.7382], ["O", 0.1941, 0.4797, 0.7715], ["Ga", 0.8029, 0.4604, 0.9416], ["O", 0.4955, 0.0484, 0.7113], ["Ga", 0.6177, 0.9698, 0.8745], ["O", 0.1601, 0.3397, 0.6226], ["O", 0.326, 0.3302, 0.6626], ["O", 0.4519, 0.5135, 0.7098], ["O", 0.3408, 0.6887, 0.9611], ["Ga", 0.6659, 0.6593, 0.9439], ["O", 0.2544, 0.0455, 0.6873], ["O", 0.5124, 0.0242, 0.855], ["O", 0.6649, 0.3819, 0.7899], ["O", 0.6554, 0.8034, 0.9635], ["O", 0.8444, 0.1444, 0.9627], ["O", 0.895, 0.5932, 0.8303], ["Ga", 0.1752, 0.9997, 0.9447], ["O", 0.3109, 0.3424, 0.9154], ["O", 0.4974, 0.493, 0.9607], ["O", 0.9883, 0.573, 0.7717], ["O", 0.2133, 0.283, 0.7208], ["O", 0.5375, 0.9889, 0.9619], ["O", 0.1557, 0.8456, 0.6277], ["O", 0.0881, 0.7236, 0.875], ["Ga", 0.6183, 0.5207, 0.7793], ["O", 0.6927, 0.6643, 0.8061], ["Ga", 0.8059, 0.9216, 0.7351], ["O", 0.6907, 0.9717, 0.7198], ["O", 0.6981, 0.3007, 0.9635], ["Ga", 0.167, 0.6707, 0.9484], ["O", 0.2704, 0.8504, 0.8158], ["O", 0.5406, 0.4945, 0.6266], ["O", 0.6279, 0.2933, 0.6295], ["O", 0.8301, 0.8933, 0.7706], ["O", 0.507, 0.6663, 0.919], ["O", 0.8275, 0.7127, 0.6261], ["O", 0.7067, 0.5808, 0.6771], ["Ga", 0.4831, 0.1692, 0.8502], ["Mg", 0.3121, 0.672, 0.7566], ["Ga", 0.2677, 0.9977, 0.7973], ["O", 0.1585, 0.347, 0.9619], ["O", 0.7868, 0.6075, 0.9621], ["Ga", 0.4086, 0.1529, 0.7099], ["O", 0.6147, 0.9712, 0.914], ["O", 0.6329, 0.9822, 0.8059], ["O", 0.4324, 0.7215, 0.7918], ["O", 0.0445, 0.1519, 0.6719], ["Ga", 0.8534, 0.7082, 0.6992], ["O", 0.8319, 0.1722, 0.6264], ["O", 0.5299, 0.3021, 0.6864], ["Ga", 0.4479, 0.8952, 0.8048], ["O", 0.4367, 0.4709, 0.7775], ["O", 0.4331, 0.0212, 0.7776], ["O", 0.3255, 0.6527, 0.6266], ["Mg", 0.3176, 0.9698, 0.6514], ["Mg", 0.7968, 0.1309, 0.8207], ["Mg", 0.1346, 0.3868, 0.8475], ["O", 0.1027, 0.1896, 0.8575], ["Ga", 0.0439, 0.5607, 0.8913], ["Ga", 0.9985, 0.8489, 0.6387], ["Ga", 0.6999, 0.1388, 0.7168], ["Ga", 0.6898, 0.135, 0.9419], ["Mg", 0.1932, 0.1758, 0.8931], ["O", 0.929, 0.2521, 0.7204], ["O", 0.1461, 0.047, 0.8156], ["O", 0.3596, 0.8365, 0.6718], ["Mg", 0.3033, 0.5021, 0.9324], ["O", 0.7674, 0.2063, 0.6788], ["O", 0.6101, 0.8103, 0.8618], ["O", 0.7793, 0.7441, 0.9129], ["O", 0.1293, 0.9835, 0.9089], ["O", 0.5114, 0.9962, 0.6303], ["Mg", 0.1143, 0.6989, 0.8358], ["O", 0.3313, 0.1633, 0.6283], ["O", 0.1741, 0.8386, 0.9604], ["O", 0.8132, 0.0978, 0.8638], ["Ga", 0.4398, 0.3337, 0.9366], ["Ga", 0.5884, 0.4647, 0.707], ["Ga", 0.1721, 0.1983, 0.6409], ["O", 0.6122, 0.3974, 0.9197], ["Ga", 0.9584, 0.2563, 0.6816], ["Ga", 0.6523, 0.6655, 0.6452], ["O", 0.6714, 0.3307, 0.8542]]}, "structure_after_r2scan": {"lattice_angstrom": [[9.567, 5.524, 0.0], [-9.567, 5.524, 0.0], [0.0, 0.0, 47.692]], "sites_fractional": [["Ga", 0.9978, 0.5006, 0.5895], ["Ga", 0.1655, 0.8331, 0.5891], ["Ga", 0.0026, 0.0058, 0.5866], ["Ga", 0.1653, 0.3376, 0.5845], ["Ga", 0.3331, 0.6682, 0.5875], ["Ga", 0.3331, 0.1667, 0.5886], ["Ga", 0.5021, 0.5014, 0.5882], ["Ga", 0.6651, 0.8349, 0.5874], ["Ga", 0.5028, 0.0023, 0.5895], ["Ga", 0.6622, 0.3321, 0.5901], ["Ga", 0.8295, 0.6705, 0.5881], ["Ga", 0.836, 0.1703, 0.5885], ["N", 0.1657, 0.6684, 0.5749], ["N", 0.3345, 0.0004, 0.5761], ["N", 0.1702, 0.1708, 0.5739], ["N", 0.3376, 0.5041, 0.5744], ["N", 0.4981, 0.8366, 0.5747], ["N", 0.4987, 0.3331, 0.5751], ["N", 0.6646, 0.6678, 0.574], ["N", 0.8336, 0.0015, 0.5748], ["N", 0.6656, 0.1686, 0.5754], ["N", 0.8291, 0.5009, 0.5768], ["N", 0.0001, 0.8349, 0.5748], ["N", 0.9976, 0.3363, 0.5734], ["Ga", 0.1662, 0.6668, 0.5342], ["Ga", 0.3338, 0.9998, 0.5346], ["Ga", 0.1677, 0.1671, 0.5333], ["Ga", 0.335, 0.5013, 0.5336], ["Ga", 0.4995, 0.8342, 0.5339], ["Ga", 0.5002, 0.3333, 0.5342], ["Ga", 0.6664, 0.6667, 0.5336], ["Ga", 0.8332, 0.0005, 0.5339], ["Ga", 0.6663, 0.1669, 0.5344], ["Ga", 0.8326, 0.4997, 0.5349], ["Ga", 0.0001, 0.8331, 0.534], ["Ga", 0.9988, 0.3337, 0.5334], ["N", 0.0, 0.5, 0.5204], ["N", 0.1667, 0.8333, 0.5204], ["N", 0.0, 0.0, 0.5204], ["N", 0.1667, 0.3333, 0.5204], ["N", 0.3333, 0.6667, 0.5204], ["N", 0.3333, 0.1667, 0.5204], ["N", 0.5, 0.5, 0.5204], ["N", 0.6667, 0.8333, 0.5204], ["N", 0.5, 0.0, 0.5204], ["N", 0.6667, 0.3333, 0.5204], ["N", 0.8333, 0.6667, 0.5204], ["N", 0.8333, 0.1667, 0.5204], ["Ga", 0.0, 0.5, 0.4794], ["Ga", 0.1667, 0.8333, 0.4794], ["Ga", 0.0, 0.0, 0.4794], ["Ga", 0.1667, 0.3333, 0.4794], ["Ga", 0.3333, 0.6667, 0.4794], ["Ga", 0.3333, 0.1667, 0.4794], ["Ga", 0.5, 0.5, 0.4794], ["Ga", 0.6667, 0.8333, 0.4794], ["Ga", 0.5, 0.0, 0.4794], ["Ga", 0.6667, 0.3333, 0.4794], ["Ga", 0.8333, 0.6667, 0.4794], ["Ga", 0.8333, 0.1667, 0.4794], ["N", 0.1667, 0.6667, 0.466], ["N", 0.3333, 1.0, 0.466], ["N", 0.1667, 0.1667, 0.466], ["N", 0.3333, 0.5, 0.466], ["N", 0.5, 0.8333, 0.466], ["N", 0.5, 0.3333, 0.466], ["N", 0.6667, 0.6667, 0.466], ["N", 0.8333, 1.0, 0.466], ["N", 0.6667, 0.1667, 0.466], ["N", 0.8333, 0.5, 0.466], ["N", 0.0, 0.8333, 0.466], ["N", 1.0, 0.3333, 0.466], ["Ga", 0.1667, 0.6667, 0.4249], ["Ga", 0.3333, 1.0, 0.4249], ["Ga", 0.1667, 0.1667, 0.4249], ["Ga", 0.3333, 0.5, 0.4249], ["Ga", 0.5, 0.8333, 0.4249], ["Ga", 0.5, 0.3333, 0.4249], ["Ga", 0.6667, 0.6667, 0.4249], ["Ga", 0.8333, 1.0, 0.4249], ["Ga", 0.6667, 0.1667, 0.4249], ["Ga", 0.8333, 0.5, 0.4249], ["Ga", 0.0, 0.8333, 0.4249], ["Ga", 1.0, 0.3333, 0.4249], ["N", 0.0, 0.5, 0.4115], ["N", 0.1667, 0.8333, 0.4115], ["N", 0.0, 0.0, 0.4115], ["N", 0.1667, 0.3333, 0.4115], ["N", 0.3333, 0.6667, 0.4115], ["N", 0.3333, 0.1667, 0.4115], ["N", 0.5, 0.5, 0.4115], ["N", 0.6667, 0.8333, 0.4115], ["N", 0.5, 0.0, 0.4115], ["N", 0.6667, 0.3333, 0.4115], ["N", 0.8333, 0.6667, 0.4115], ["N", 0.8333, 0.1667, 0.4115], ["Ga", 0.0, 0.5, 0.3705], ["Ga", 0.1667, 0.8333, 0.3705], ["Ga", 0.0, 0.0, 0.3705], ["Ga", 0.1667, 0.3333, 0.3705], ["Ga", 0.3333, 0.6667, 0.3705], ["Ga", 0.3333, 0.1667, 0.3705], ["Ga", 0.5, 0.5, 0.3705], ["Ga", 0.6667, 0.8333, 0.3705], ["Ga", 0.5, 0.0, 0.3705], ["Ga", 0.6667, 0.3333, 0.3705], ["Ga", 0.8333, 0.6667, 0.3705], ["Ga", 0.8333, 0.1667, 0.3705], ["N", 0.1667, 0.6667, 0.3571], ["N", 0.3333, 1.0, 0.3571], ["N", 0.1667, 0.1667, 0.3571], ["N", 0.3333, 0.5, 0.3571], ["N", 0.5, 0.8333, 0.3571], ["N", 0.5, 0.3333, 0.3571], ["N", 0.6667, 0.6667, 0.3571], ["N", 0.8333, 1.0, 0.3571], ["N", 0.6667, 0.1667, 0.3571], ["N", 0.8333, 0.5, 0.3571], ["N", 0.0, 0.8333, 0.3571], ["N", 1.0, 0.3333, 0.3571], ["H", 0.3333, 1.0, 0.3357], ["H", 0.1667, 0.1667, 0.3357], ["H", 0.3333, 0.5, 0.3357], ["H", 0.5, 0.8333, 0.3357], ["H", 0.6667, 0.6667, 0.3357], ["H", 0.6667, 0.1667, 0.3357], ["H", 0.8333, 0.5, 0.3357], ["H", 0.0, 0.8333, 0.3357], ["H", 1.0, 0.3333, 0.3357], ["Ga", 0.9955, 0.4973, 0.9998], ["Ga", 0.1668, 0.8329, 0.0002], ["Ga", 0.0026, 0.0011, 0.0009], ["Ga", 0.1675, 0.3366, 0.9999], ["Ga", 0.3376, 0.6689, 0.0005], ["Ga", 0.336, 0.168, 0.9989], ["Ga", 0.501, 0.4984, 0.9998], ["Ga", 0.6676, 0.8311, 0.0013], ["Ga", 0.5031, 0.9972, 0.9998], ["Ga", 0.6691, 0.3269, 0.0006], ["Ga", 0.8286, 0.6571, 0.9993], ["Ga", 0.8329, 0.1635, 0.001], ["N", 0.1671, 0.6657, 0.0128], ["N", 0.335, 0.0, 0.0124], ["N", 0.1712, 0.1698, 0.0135], ["N", 0.3354, 0.5013, 0.0132], ["N", 0.5013, 0.8321, 0.0143], ["N", 0.5022, 0.3314, 0.0126], ["N", 0.6667, 0.6635, 0.0139], ["N", 0.8351, 0.9974, 0.014], ["N", 0.6665, 0.1611, 0.0145], ["N", 0.8316, 0.4959, 0.0144], ["N", 0.9974, 0.8291, 0.0123], ["N", 0.9987, 0.3332, 0.0136], ["Ga", 0.1666, 0.6663, 0.0541], ["Ga", 0.3341, 0.0005, 0.0539], ["Ga", 0.1679, 0.1677, 0.0543], ["Ga", 0.3337, 0.5002, 0.0542], ["Ga", 0.5002, 0.8334, 0.0547], ["Ga", 0.5003, 0.333, 0.054], ["Ga", 0.6668, 0.666, 0.0544], ["Ga", 0.8335, 0.9997, 0.0547], ["Ga", 0.6667, 0.1659, 0.0548], ["Ga", 0.8331, 0.4996, 0.0546], ["Ga", 0.999, 0.8323, 0.054], ["Ga", 0.9998, 0.3336, 0.0543], ["N", 0.0, 0.5, 0.0679], ["N", 0.1667, 0.8333, 0.0679], ["N", 0.0, 0.0, 0.0679], ["N", 0.1667, 0.3333, 0.0679], ["N", 0.3333, 0.6667, 0.0679], ["N", 0.3333, 0.1667, 0.0679], ["N", 0.5, 0.5, 0.0679], ["N", 0.6667, 0.8333, 0.0679], ["N", 0.5, 0.0, 0.0679], ["N", 0.6667, 0.3333, 0.0679], ["N", 0.8333, 0.6667, 0.0679], ["N", 0.8333, 0.1667, 0.0679], ["Ga", 0.0, 0.5, 0.1089], ["Ga", 0.1667, 0.8333, 0.1089], ["Ga", 0.0, 0.0, 0.1089], ["Ga", 0.1667, 0.3333, 0.1089], ["Ga", 0.3333, 0.6667, 0.1089], ["Ga", 0.3333, 0.1667, 0.1089], ["Ga", 0.5, 0.5, 0.1089], ["Ga", 0.6667, 0.8333, 0.1089], ["Ga", 0.5, 0.0, 0.1089], ["Ga", 0.6667, 0.3333, 0.1089], ["Ga", 0.8333, 0.6667, 0.1089], ["Ga", 0.8333, 0.1667, 0.1089], ["N", 0.1667, 0.6667, 0.1223], ["N", 0.3333, 1.0, 0.1223], ["N", 0.1667, 0.1667, 0.1223], ["N", 0.3333, 0.5, 0.1223], ["N", 0.5, 0.8333, 0.1223], ["N", 0.5, 0.3333, 0.1223], ["N", 0.6667, 0.6667, 0.1223], ["N", 0.8333, 1.0, 0.1223], ["N", 0.6667, 0.1667, 0.1223], ["N", 0.8333, 0.5, 0.1223], ["N", 0.0, 0.8333, 0.1223], ["N", 1.0, 0.3333, 0.1223], ["Ga", 0.1667, 0.6667, 0.1634], ["Ga", 0.3333, 1.0, 0.1634], ["Ga", 0.1667, 0.1667, 0.1634], ["Ga", 0.3333, 0.5, 0.1634], ["Ga", 0.5, 0.8333, 0.1634], ["Ga", 0.5, 0.3333, 0.1634], ["Ga", 0.6667, 0.6667, 0.1634], ["Ga", 0.8333, 1.0, 0.1634], ["Ga", 0.6667, 0.1667, 0.1634], ["Ga", 0.8333, 0.5, 0.1634], ["Ga", 0.0, 0.8333, 0.1634], ["Ga", 1.0, 0.3333, 0.1634], ["N", 0.0, 0.5, 0.1768], ["N", 0.1667, 0.8333, 0.1768], ["N", 0.0, 0.0, 0.1768], ["N", 0.1667, 0.3333, 0.1768], ["N", 0.3333, 0.6667, 0.1768], ["N", 0.3333, 0.1667, 0.1768], ["N", 0.5, 0.5, 0.1768], ["N", 0.6667, 0.8333, 0.1768], ["N", 0.5, 0.0, 0.1768], ["N", 0.6667, 0.3333, 0.1768], ["N", 0.8333, 0.6667, 0.1768], ["N", 0.8333, 0.1667, 0.1768], ["Ga", 0.0, 0.5, 0.2178], ["Ga", 0.1667, 0.8333, 0.2178], ["Ga", 0.0, 0.0, 0.2178], ["Ga", 0.1667, 0.3333, 0.2178], ["Ga", 0.3333, 0.6667, 0.2178], ["Ga", 0.3333, 0.1667, 0.2178], ["Ga", 0.5, 0.5, 0.2178], ["Ga", 0.6667, 0.8333, 0.2178], ["Ga", 0.5, 0.0, 0.2178], ["Ga", 0.6667, 0.3333, 0.2178], ["Ga", 0.8333, 0.6667, 0.2178], ["Ga", 0.8333, 0.1667, 0.2178], ["N", 0.1667, 0.6667, 0.2313], ["N", 0.3333, 1.0, 0.2313], ["N", 0.1667, 0.1667, 0.2313], ["N", 0.3333, 0.5, 0.2313], ["N", 0.5, 0.8333, 0.2313], ["N", 0.5, 0.3333, 0.2313], ["N", 0.6667, 0.6667, 0.2313], ["N", 0.8333, 1.0, 0.2313], ["N", 0.6667, 0.1667, 0.2313], ["N", 0.8333, 0.5, 0.2313], ["N", 0.0, 0.8333, 0.2313], ["N", 1.0, 0.3333, 0.2313], ["H", 0.3333, 1.0, 0.2526], ["H", 0.1667, 0.1667, 0.2526], ["H", 0.3333, 0.5, 0.2526], ["H", 0.5, 0.8333, 0.2526], ["H", 0.6667, 0.6667, 0.2526], ["H", 0.6667, 0.1667, 0.2526], ["H", 0.8333, 0.5, 0.2526], ["H", 0.0, 0.8333, 0.2526], ["H", 1.0, 0.3333, 0.2526], ["O", 0.8856, 0.336, 0.8098], ["Ga", 0.0682, 0.7525, 0.7521], ["O", 0.1756, 0.5883, 0.9167], ["O", 0.3383, 0.1639, 0.9588], ["Ga", 0.6286, 0.7097, 0.8878], ["O", 0.0339, 0.0303, 0.9626], ["Ga", 0.0108, 0.179, 0.9475], ["O", 0.4403, 0.7528, 0.7274], ["O", 0.1506, 0.5571, 0.8267], ["Ga", 0.2826, 0.4126, 0.6924], ["O", 0.8659, 0.539, 0.9056], ["Ga", 0.3755, 0.8607, 0.7111], ["O", 0.541, 0.716, 0.6697], ["O", 0.7012, 0.2596, 0.7444], ["O", 0.9949, 0.0269, 0.7252], ["O", 0.1024, 0.1958, 0.773], ["Ga", 0.5555, 0.7198, 0.7075], ["O", 0.7318, 0.7577, 0.7178], ["O", 0.9885, 0.5331, 0.9618], ["Ga", 0.2668, 0.2237, 0.834], ["O", 0.8976, 0.8478, 0.8592], ["Ga", 0.7877, 0.686, 0.838], ["Mg", 0.6781, 0.8488, 0.7996], ["O", 0.4163, 0.2284, 0.7453], ["O", 0.6562, 0.5786, 0.8664], ["Ga", 0.0034, 0.0119, 0.7876], ["Ga", 0.1609, 0.5008, 0.6402], ["Ga", 0.4748, 0.8083, 0.6469], ["O", 0.6684, 0.5054, 0.742], ["Ga", 0.6924, 0.4512, 0.8849], ["O", 0.4077, 0.1904, 0.8149], ["O", 0.0116, 0.5054, 0.6272], ["Ga", 0.0526, 0.4872, 0.794], ["Ga", 0.3427, 0.5387, 0.8016], ["O", 0.882, 0.0179, 0.8163], ["Ga", 0.5213, 0.8277, 0.9404], ["O", 0.0003, 0.1707, 0.9102], ["Ga", 0.6863, 0.1751, 0.6431], ["O", 0.005, 0.4001, 0.8746], ["O", 0.9396, 0.6563, 0.7237], ["O", 0.0969, 0.9072, 0.7723], ["Ga", 0.5476, 0.2103, 0.7684], ["O", 0.3476, 0.2017, 0.8676], ["O", 0.2936, 0.405, 0.8289], ["O", 0.777, 0.264, 0.9144], ["O", 0.2386, 0.7909, 0.7388], ["Ga", 0.7775, 0.4128, 0.8216], ["O", 0.0388, 0.026, 0.6249], ["O", 0.9752, 0.8594, 0.6771], ["Ga", 0.9364, 0.0265, 0.852], ["Ga", 0.8953, 0.2346, 0.8927], ["Ga", 0.4848, 0.3311, 0.6478], ["O", 0.1361, 0.4384, 0.6773], ["Mg", 0.8244, 0.4687, 0.7475], ["Mg", 0.9699, 0.8049, 0.8942], ["O", 0.628, 0.8072, 0.6247], ["Mg", 0.3053, 0.3132, 0.7583], ["Ga", 0.0838, 0.0385, 0.693], ["Ga", 0.0434, 0.2101, 0.7385], ["O", 0.2012, 0.4986, 0.7737], ["Ga", 0.7963, 0.4612, 0.9414], ["O", 0.4951, 0.0541, 0.711], ["Ga", 0.6114, 0.9714, 0.8738], ["O", 0.1607, 0.3442, 0.6227], ["O", 0.3261, 0.3369, 0.6631], ["O", 0.4527, 0.5214, 0.7101], ["O", 0.3357, 0.6892, 0.961], ["Ga", 0.6594, 0.6587, 0.9436], ["O", 0.2549, 0.052, 0.6869], ["O", 0.501, 0.0199, 0.8532], ["O", 0.6642, 0.3862, 0.7901], ["O", 0.6484, 0.8024, 0.9632], ["O", 0.8393, 0.145, 0.9625], ["O", 0.8886, 0.5966, 0.8315], ["Ga", 0.1723, 0.0018, 0.9446], ["O", 0.3049, 0.3431, 0.9157], ["O", 0.4932, 0.4933, 0.9608], ["O", 0.9872, 0.5804, 0.7724], ["O", 0.2142, 0.2915, 0.7214], ["O", 0.5336, 0.9892, 0.9619], ["O", 0.1561, 0.8491, 0.6279], ["O", 0.0842, 0.7293, 0.8763], ["Ga", 0.62, 0.5266, 0.7792], ["O", 0.6956, 0.6743, 0.8051], ["Ga", 0.8061, 0.9308, 0.7336], ["O", 0.6952, 0.9785, 0.7153], ["O", 0.6928, 0.3015, 0.9632], ["Ga", 0.1622, 0.6714, 0.9481], ["O", 0.2643, 0.8563, 0.8163], ["O", 0.541, 0.4986, 0.6266], ["O", 0.6258, 0.2952, 0.6294], ["O", 0.8244, 0.9149, 0.77], ["O", 0.4998, 0.6661, 0.9188], ["O", 0.8278, 0.7171, 0.6261], ["O", 0.7064, 0.586, 0.6772], ["Ga", 0.4774, 0.1721, 0.8499], ["Mg", 0.3214, 0.6929, 0.7596], ["Ga", 0.2622, 0.0021, 0.7971], ["O", 0.1533, 0.3468, 0.9618], ["O", 0.7828, 0.6091, 0.9618], ["Ga", 0.4081, 0.1587, 0.71], ["O", 0.6055, 0.9714, 0.9133], ["O", 0.6348, 0.9968, 0.8063], ["O", 0.4401, 0.7343, 0.7954], ["O", 0.0431, 0.1562, 0.6719], ["Ga", 0.8529, 0.7118, 0.6997], ["O", 0.8295, 0.1737, 0.6261], ["O", 0.5293, 0.3082, 0.6865], ["Ga", 0.4499, 0.9114, 0.8092], ["O", 0.4389, 0.479, 0.7778], ["O", 0.4311, 0.0271, 0.7789], ["O", 0.3252, 0.658, 0.6267], ["Mg", 0.3171, 0.9698, 0.6523], ["Mg", 0.8019, 0.14, 0.8205], ["Mg", 0.1327, 0.3948, 0.8479], ["O", 0.0981, 0.1949, 0.8576], ["Ga", 0.0382, 0.563, 0.8911], ["Ga", 0.9985, 0.8519, 0.6391], ["Ga", 0.6991, 0.1443, 0.7162], ["Ga", 0.684, 0.1356, 0.9418], ["Mg", 0.1877, 0.178, 0.8931], ["O", 0.9286, 0.2564, 0.7206], ["O", 0.1427, 0.0533, 0.8157], ["O", 0.36, 0.8376, 0.6727], ["Mg", 0.2969, 0.5034, 0.9321], ["O", 0.7694, 0.2168, 0.6785], ["O", 0.6004, 0.81, 0.8617], ["O", 0.7718, 0.7449, 0.9127], ["O", 0.1239, 0.9865, 0.909], ["O", 0.5106, 0.9984, 0.6305], ["Mg", 0.1099, 0.7081, 0.837], ["O", 0.3314, 0.1701, 0.6283], ["O", 0.17, 0.8399, 0.9601], ["O", 0.8064, 0.0995, 0.864], ["Ga", 0.4347, 0.335, 0.9366], ["Ga", 0.5878, 0.471, 0.7072], ["Ga", 0.1729, 0.2038, 0.6415], ["O", 0.6067, 0.4013, 0.9196], ["Ga", 0.959, 0.2626, 0.682], ["Ga", 0.652, 0.6692, 0.6457], ["O", 0.6661, 0.3308, 0.8544]]}, "definitions": "The barrier for holes is the channel's valence edge less the insulator's, and that for electrons is the insulator's conduction edge less the channel's. By our own rule, the glass's valence edge passes over one filled level for every 20 anions, which in oxides usually puts it 0.2 to 0.7 eV under the highest, and with nitrogen can put it further. Its conduction edge passes over up to as many empty levels that are spread over fewer than ten atoms.", "run_times": ["r²SCAN and HSE06 on the channel's crystal (4 atoms): 11 s on 16 vCPUs (Intel Xeon).", "melt, quench and vibrations of the glass with PET-MAD, 6 runs (120 atoms): 1,311 to 3,586 s each on 4 vCPUs (AMD EPYC, Intel Xeon).", "r²SCAN relaxation of the glass in the DFT code, 6 runs (120 atoms): 123 to 498 s each on 16 vCPUs (AMD EPYC, Intel Xeon).", "levels of the glass in the DFT code, once with HSE06 and twice with dielectric-dependent PBE0, 6 runs (120 atoms): 364 to 600 s each on 16 vCPUs (AMD EPYC).", "melt and quench of the insulator on the channel with PET-MAD, 10 runs (309 atoms): 1,534 to 2,349 s each on 16 vCPUs (AMD EPYC).", "r²SCAN relaxation of the stack in the DFT code, 10 runs (399 atoms): 363 to 916 s each on 16 vCPUs (Intel Xeon)."]}